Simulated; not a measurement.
{"property": "migration barrier of a dopant or an impurity", "host": "MoS2", "host_structure": "bulk 2H", "guest": "Ag", "defect": "interstitial Ag", "charge": 1, "unpaired_electrons": 0, "choice_of_charge": "A rough first look in r²SCAN tried the charges +2, +1 and 0, and set aside +2, for which it had no lowest form that held its carriers. This one was taken as the lowest of the rest over part of the gap. It needn't be the stable one at a given Fermi level.", "definition": "The highest point of the lowest path that was found on which the guest can travel without end in at least one direction, counted from the defect's lowest form (a form is a relaxed local minimum), at a fixed charge and spin. As for diffusion in equilibrium, the path needn't pass through that form, though a guest that starts there has to get out of it first. The guest may take a host atom's site while that atom stays beside it (within 3.3 Å for the lowest form, unless the path has a lower one, and about 4.7 Å on the way, or 0.3 Å more in the larger cell). It leaves out the energy to form the defect, and any trapping at others.", "method": "Plane-wave PAW DFT in our DFT code, on the host's measured lattice (Physical Review B 65, 092105, 2002), with the supercell fixed and all atoms free, but for one far atom in each layer, whose two coordinates along the layer were fixed to keep the layers in register. Forms were relaxed from many starts and joined by climbing-image elastic bands, in r²SCAN at 420 eV, in 72 sites with one mean-value k-point. The search then went on from its low forms and hops in 192 sites with one mean-value k-point. In all it took 68 relaxations and 28 bands in r²SCAN. r²SCAN's barrier is from single points on the deciding structures, at 520 eV with 2×2×2 k-points. HSE06's adds to each of those the change from r²SCAN to HSE06 in the 72-site cell, where both relaxed the forms and the bands. HSE06 had no search of its own. The barrier has no spin polarisation. Single points at 420 eV, with the searches' k-points, then tested the lowest form and the highest saddle against r²SCAN's triplet and, if that lay under 2.5 eV above, against a start with opposite spins. Warnings about magnetism can come from those. A charged cell has a uniform background, and no correction, which would nearly cancel in a barrier. There is no zero-point, thermal, spin–orbit or added dispersion term.", "known_errors": "Against measured barriers of interstitials, r²SCAN missed 13 in covalent semiconductors, mostly silicon, by 0.11 eV on average (at worst 0.75 too low); 5 of H, Li and He in TiO₂, SnO₂ and In₂O₃ by 0.42 eV on average (at worst 1.15 too low); and 10 loosely measured ones, most in nitrides, by 0.43 eV on average (at worst 1.15 too low). HSE06 did about as well. None was of a halogen or in HfO₂, ZrO₂ or Al₂O₃, and a measured barrier can include trapping or be along a harder direction. The search can miss a lower form or path. A second one, with other random starts and twice the effort, moved 3 of 97 barriers by over 0.1 eV. VASP, on the same structures, came within 0.02 eV of 18 r²SCAN barriers of closed-shell defects in hosts with a gap, on average, and 0.11 at worst.", "migration_barrier_eV": {"r2SCAN": 0.49, "HSE06": 0.41}, "r2SCAN_barrier_is_for_travel": "within the (0 0 1) plane", "directions": {"about": "These are r²SCAN's as relaxed, and those by extent count from form A. Directions and planes are in the conventional cell, and stand for their equivalents, which together may span more dimensions than one path does. All but the lowest had a lighter search, and so are upper bounds.", "r2SCAN_barriers_by_extent_of_travel_eV": {"within the (0 0 1) plane": 0.49}}, "path": {"about": "Structures and energies here are r²SCAN's as relaxed, before the final single points, and energies count from form A. A letter stands for all of a form's copies by symmetry, and a hop may be taken either way. Up to five of the lowest forms are listed, with those on the path. Other atoms than those named may lie well off their sites.", "forms": {"A": {"r2SCAN_energy_eV": 0.0, "is": "Ag between the sites. Nearest to the guest are 6 S at 2.52 Å."}, "B": {"r2SCAN_energy_eV": 0.38, "is": "Ag between the sites. Nearest to the guest are 4 S at 2.22 to 2.41 Å."}, "C": {"r2SCAN_energy_eV": 3.72, "is": "Ag 0.5 Å from a site of S, with a displaced S atom 2.4 Å from it. Nearest to the guest are 1 S at 2.39 Å, 2 Mo at 2.76 to 2.82 Å and 1 S at 2.96 Å."}}, "hops": [{"hop": 1, "between": ["B", "A"], "largest_moves": "Ag by 1.8 Å", "r2SCAN_energies_along_it_eV": [0.38, 0.49, 0.35, 0.09, 0.0], "is_the_highest": true}], "a_sequence_of_hops_that_repeats": [1, 1], "at_the_highest_saddle": "Nearest to the guest are 3 S at 2.23 to 2.35 Å."}, "r2SCAN_as_relaxed_by_sites_in_the_supercell_eV": {"72": 0.55, "192": 0.49, "72, for the larger cell's form and saddle": 0.55}, "structures": {"about": "The cells are the host's measured ones. The atoms are those within 4.5 Å of the guest, in Å from it, as r²SCAN relaxed them. The saddle needn't lie beside the lowest form.", "space_group": "P6_3/mmc (194)", "conventional_cell_ang": [[3.169, 0.0, 0.0], [-1.585, 2.744, 0.0], [0.0, 0.0, 12.324]], "supercell_ang": [[12.676, 0.0, 0.0], [-6.338, 10.978, 0.0], [0.0, 0.0, 24.648]], "lowest_form": ["Ag 0.00 0.00 0.00", "S 0.00 1.86 1.70", "S -1.61 0.93 -1.70", "S 1.61 0.93 -1.70", "S 1.61 -0.94 1.70", "S 0.00 -1.87 -1.70", "S -1.61 -0.94 1.70", "Mo -1.60 0.92 3.23", "Mo 0.00 1.84 -3.23", "Mo 1.60 0.92 3.23", "Mo 1.60 -0.92 -3.23", "Mo -1.60 -0.92 -3.23", "Mo 0.00 -1.85 3.23", "S 3.15 1.82 1.63", "S 0.00 3.64 -1.63", "S -3.15 1.82 1.63", "S -3.15 -1.82 -1.63", "S 3.15 -1.82 -1.63", "S 0.00 -3.65 1.63"], "highest_saddle": ["Ag 0.00 0.00 0.00", "S 0.00 -0.75 -2.10", "S 1.71 0.32 1.57", "S -1.71 0.32 1.57", "S 0.00 -2.48 1.47", "Mo 0.00 -0.64 3.05", "S -1.57 2.00 -1.86", "S 1.57 2.00 -1.86", "S 0.00 2.98 1.50", "S 3.14 -0.69 -1.86", "S -3.14 -0.69 -1.86", "Mo -1.62 0.22 -3.49", "Mo 1.62 0.22 -3.49", "Mo -1.60 2.12 3.08", "Mo 1.60 2.12 3.08", "S 1.57 -3.44 -1.85", "S -1.57 -3.44 -1.85", "S 3.18 -2.48 1.47", "S -3.18 -2.48 1.47", "Mo 0.00 -2.60 -3.48", "Mo 3.21 -0.68 3.07", "Mo -3.21 -0.68 3.07"]}, "warnings_in_any_run_including_those_set_aside": {"cutoff_below_recommended": "The cutoff of 420 eV is below the recommended 500 eV.", "lost_moment": "An atom or the cell lost its initial magnetic moment.", "changed_spin": "The magnetic moment of an atom or the cell changed by 0.8 Bohr magnetons between two SCF runs.", "changed_orbitals": "An atom's p, d or f electrons moved to other orbitals or atoms between two SCF runs.", "neb_end_point": "The last end point has a residual force of 0.0656 eV/Å, so the barrier from this end point is underestimated.", "neb_electronic_states": "The barrier may be based on energies from two different electronic states."}, "run_times": ["a first look at one charge, with several r²SCAN relaxations side by side, in our DFT code (73 atoms): 399 s on 16 vCPUs (AMD EPYC).", "a stretch of the search, which is many r²SCAN relaxations and elastic bands, in our DFT code, 2 runs (73 to 193 atoms): 2,758 to 3,515 s each on 16 vCPUs (AMD EPYC).", "r²SCAN single point, in our DFT code, 2 runs (73 atoms): 20 to 22 s each on 16 vCPUs (AMD EPYC).", "r²SCAN single point, at the higher cutoff and on the finer mesh, in our DFT code, 2 runs (193 atoms): 266 to 288 s each on 16 vCPUs (AMD EPYC).", "relaxations in r²SCAN and then in HSE06, in our DFT code (73 atoms): 77 s on 16 vCPUs (AMD EPYC).", "elastic bands in r²SCAN and then in HSE06, with their ends' relaxations, in our DFT code (73 atoms): 332 s on 16 vCPUs (AMD EPYC).", "HSE06 single point, in our DFT code (73 atoms): 63 s on 16 vCPUs (AMD EPYC).", "r²SCAN single points that test a closed shell against spin-polarised states, in our DFT code (193 atoms): 411 s on 16 vCPUs (AMD EPYC).", "r²SCAN and HSE06 single points that test a closed shell against spin-polarised states, in our DFT code, 2 runs (73 atoms): 391 to 419 s each on 16 vCPUs (AMD EPYC)."]}